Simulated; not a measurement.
{"step": "CH3CH(CH3)NC(CH)NCH(CH3)CH3* → CH3CH(CH3)NC(C)NCH(CH3)CH3* + H*", "face": "CoSi₂(110)", "about": "Part of a network of reactions for the thermal atomic layer deposition of CoSi2 on itself. The slab was cut from the crystal at rev-vdW-DF2's lattice (a = 5.349 Å), and is 7.6 Å thick, with its lowest 60% of atoms held and Co and Si outermost. In rev-vdW-DF2 its surface energy is 16% above that of the lowest face that was tried, (111), at chemical potentials midway between those of the film's equilibria with its two neighbouring solids. In rev-vdW-DF2's tests of this slab with Cl, CO and an adatom, a finer k-mesh than the energies' moved an energy of adsorption by up to 0.03 eV (1.8%), a wider cell (where the site was the same) by 0.02 eV (1.3%), and more held layers by 0.03 eV (1.8%), where the percentages are of those energies' mean size.", "method": "Plane-wave PAW DFT in our DFT code. rev-vdW-DF2 made the structures and vibrations, from starts that learned potentials proposed, and r²SCAN+rVV10, optB88-vdW and RPBE are single points on those structures. optB88-vdW is close kin to rev-vdW-DF2, so their agreement shows little, and RPBE has no dispersion, so it binds large fragments too weakly. A star marks what is adsorbed. Each fragment is alone in its cell on a clean face, where a film that grows is crowded and rough. Energies are electronic, with no zero-point energy unless they say so. The slab is Co40Si80, with its lowest 72 atoms held, in a cell of 1.62 nm² by 25 Å, with a dipole correction. Its k-mesh is 2×2 shifted for structures and 2×2 shifted for energies, which are extrapolated from a Gaussian smearing of 0.2 eV. Each energy had a search for lower electronic states. rev-vdW-DF2's also tested for a magnet, and the other methods have spin only where it found one. Wavenumbers are with the slab held still, so by the reduced mass the stretch of a bond to one of its atoms is too low, by up to about half where that atom is much the lighter. Reactants and products are each at their lowest found, and apart, from runs that aren't among those timed here. Atoms count as bonded within 1.22 times the sum of their covalent radii plus 0.1 Å, and hollows of different stacking aren't told apart.", "search": "The learned potential PET-MAD began 18 scans and 40 guesses with the bonds half made, and refined the lowest, which it also tried at 24 other places. Another learned potential climbed from 32 copies of the lowest tops. DFT tried 3 of the lowest paths, and a lower one may exist. Moves between sites and conformers are taken to be faster than the step. One calculator jumped between all these structures, which is the likely cause of any warning on its trajectory's energy.", "known_errors": ["Against 15 barriers of small molecules on Ru, Rh, Ir and NiAl, derived from measurements (three are those of functionals that match molecular beams, one of them RPBE), the mean absolute error was 0.41 eV (46% of the mean size) in rev-vdW-DF2, 0.50 (55%) in r²SCAN+rVV10, 0.35 (39%) in optB88-vdW and 0.16 (18%) in RPBE. On average rev-vdW-DF2 put the 7 from the gas 0.56 eV (77%) too low, the 5 splittings on the surface 0.29 eV (31%) too low and the 3 recombinations 0.28 eV (22%) too high. In rev-vdW-DF2, 29 differences between them of over 0.2 eV (0.87 on average) were 58% off, and 86% had the right sign. So rev-vdW-DF2 missed our pass mark (0.2 eV and 25%, with differences under 50% off and 85% right in sign). RPBE met it. Trends between faces are barely tested. No measured case had a halogen, a precursor or a large ligand, or was on Mo or a silicide.", "A random 162 steps were searched again on PET-MAD alone, about three times as hard and from another seed. In rev-vdW-DF2 its top was over 0.1 eV lower (about 14% of a typical barrier) in 24, and that much higher in 11. Only 10 of the lower ones were converged saddles that lead to the products, and those were at most 0.5 eV lower.", "As a test of the program alone, VASP made r²SCAN+rVV10 single points on the same structures for 1099 steps of smaller fragments without spin. Its barriers differed from our DFT code's by a mean 0.004 eV (0.6% of their mean size), and by at most 0.03."], "outcome": "The top is a saddle that was converged on DFT's forces, with a negative curvature along its mode. DFT relaxations from its two sides gave the structures before and after it. Those could stop at 0.05 eV/Å, so either may be a shelf and no true minimum.", "top_above_the_reactants_eV": {"rev-vdW-DF2": 0.39, "r²SCAN+rVV10": 0.43, "optB88-vdW": 0.42, "RPBE": 0.43, "range": "0.04 eV, 10% of their mean size (0.04 eV without RPBE)"}, "reaction_energy_eV": {"rev-vdW-DF2": -0.02, "r²SCAN+rVV10": -0.07, "optB88-vdW": -0.02, "RPBE": -0.03, "range": "0.05 eV, of values near zero (0.05 eV without RPBE)", "signs": "too near zero to tell"}, "rates": {"about": "By transition-state theory, at kT/h over the highest in free energy of the top and the two sides, with no tunnelling, diffusion or count of equivalent paths. Where two fragments meet, a constant is per site, and is to be multiplied by both coverages. The adsorbate's atoms vibrate harmonically on a rigid slab, with imaginary modes and those under 50 cm⁻¹ raised to that, which understates the entropy of what is loosely bound.", "°C": [200, 300, 400], "forward": {"rev-vdW-DF2_zero_point_change_to_the_top_eV": -0.1, "rev-vdW-DF2_prefactor_over_the_top_at_300_°C_per_s": "1.1e+13", "log10_rate_constant_per_s": {"rev-vdW-DF2": [9.9, 10.5, 10.9], "r²SCAN+rVV10": [9.5, 10.2, 10.7], "optB88-vdW": [9.6, 10.2, 10.7], "RPBE": [9.5, 10.2, 10.7], "range": [0.4, 0.3, 0.2], "range_without_RPBE": [0.4, 0.3, 0.2]}}, "backward": {"rev-vdW-DF2_zero_point_change_to_the_top_eV": -0.04, "rev-vdW-DF2_prefactor_over_the_top_at_300_°C_per_s": "1.2e+13", "log10_rate_constant_per_s": {"rev-vdW-DF2": [9.0, 9.8, 10.3], "r²SCAN+rVV10": [8.2, 9.1, 9.7], "optB88-vdW": [8.7, 9.5, 10.1], "RPBE": [8.5, 9.3, 10.0], "range": [0.8, 0.7, 0.6], "range_without_RPBE": [0.8, 0.7, 0.6]}}}, "in_rev-vdW-DF2": {"apart": {"CH3CH(CH3)NC(CH)NCH(CH3)CH3*": "C to 1 Co and 1 Si; H to 1 Co; N to 1 Co and 1 Si; N to 2 Si", "CH3CH(CH3)NC(C)NCH(CH3)CH3*": "C to 1 Co and 1 Si; N to 1 Co and 1 Si; N to 2 Si", "H*": "H to 1 Co and 1 Si"}, "along_the_path": {"before": {"eV_against_the_top_on_the_structures_mesh": -0.4, "parting_C1–H2_Å": 1.16, "bonded": "C to 1 Co and 1 Si; H to 1 Co; N to 1 Co and 1 Si; N to 2 Si"}, "top": {"eV_against_the_top_on_the_structures_mesh": 0.0, "parting_C1–H2_Å": 1.72, "bonded": "C to 1 Co and 1 Si; H to 1 Co; N to 1 Co and 1 Si; N to 2 Si"}, "after": {"eV_against_the_top_on_the_structures_mesh": -0.37, "parting_C1–H2_Å": 2.96, "bonded": "C to 1 Co and 1 Si; H to 1 Co and 1 Si; N to 1 Co and 1 Si; N to 2 Si"}}, "at_the_top": {"bonds_to_the_slab_Å": {"C1–Si(s)": [1.84], "C1–Co(s)": [1.92], "H2–Co(s)": [1.52], "N4–Si(s)": [1.89], "N4–Co(s)": [2.09], "N15–Si(s)": [1.92, 1.99]}, "own_bonds_Å": {"C1–C3": 1.35, "C3–N4": 1.46, "N4–C5": 1.53, "C5–C7": 1.52, "C5–C11": 1.53, "C3–N15": 1.47, "N15–C16": 1.52, "C16–C18": 1.52, "C16–C22": 1.52}, "bader_charge_e": -2.44, "bader_charges_e": {"C1": -0.86, "C3": 0.51, "N4": -1.26, "C5": 0.3, "C7": 0.01, "C11": 0.01, "N15": -1.46, "C16": 0.28, "C18": 0.01, "C22": 0.02}, "work_function_eV": {"clean": 5.1, "with_it": 4.31}, "d_band_centre_of_the_bonded_atoms_when_clean_eV": -1.16, "largest_move_of_a_slab_atom_Å": 0.14, "wavenumbers_cm-1": "703i 54 71 83 105 130 140 194 206 223 238 241 254 273 288 344 382 391 394 404 447 479 538 562 597 689 728 779 810 861 889 896 901 926 928 933 1008 1093 1096 1122 1127 1147 1157 1297 1310 1325 1344 1346 1351 1364 1370 1418 1421 1427 1428 1438 1441 1444 1449 1503 1849 2901 2915 2927 2932 2945 2953 2990 2995 3003 3005 3009 3013 3019 3026", "structure_Å": "C1 0.00 0.00 0.98; H2 1.55 -0.43 1.59; C3 -0.61 1.16 1.31; N4 -2.06 1.26 1.39; C5 -2.54 1.09 2.83; H6 -1.75 1.56 3.43; C7 -3.84 1.83 3.13; H8 -3.81 2.87 2.78; H9 -4.71 1.34 2.67; H10 -3.99 1.83 4.22; C11 -2.61 -0.38 3.22; H12 -1.66 -0.89 3.03; H13 -3.41 -0.89 2.66; H14 -2.84 -0.47 4.29; N15 0.18 2.40 1.25; C16 0.69 3.07 2.52; H17 1.50 3.71 2.14; C18 -0.34 3.97 3.18; H19 -1.20 3.41 3.59; H20 -0.73 4.72 2.48; H21 0.14 4.51 4.01; C22 1.29 2.04 3.47; H23 1.73 2.55 4.33; H24 0.53 1.33 3.84; H25 2.08 1.46 2.97; Co(s) 1.63 -0.43 0.07; Si(s) -0.67 -1.39 -0.03; Co(s) -2.82 2.67 0.05; Si(s) -2.92 0.32 0.00; Si(s) -0.67 3.47 -0.09; Si(s) 1.57 1.86 -0.06"}}, "notes": ["Whatever has over nine atoms other than H is in a wider cell than the rest. Each energy is taken against its own cell's clean slab."], "run_times": ["a search for a fragment's poses with the learned potential PET-MAD (145 atoms): 1,913 s on 16 vCPUs (AMD EPYC).", "a search for a step's saddles with the learned potential PET-MAD (145 atoms): 1,381 s on 16 vCPUs (Intel Xeon).", "rev-vdW-DF2 search for a saddle and its ends in our DFT code, with the learned potential PET-MAD choosing the steps (145 atoms): 2,432 s on 16 vCPUs (Intel Xeon).", "rev-vdW-DF2 relaxation of a slab in our DFT code (120 atoms): 55 s on 16 vCPUs (AMD EPYC).", "rev-vdW-DF2 single point on a slab in our DFT code, with a search for lower electronic states, 3 runs (120 to 145 atoms): 35 to 497 s each on 16 vCPUs (AMD EPYC).", "r²SCAN+rVV10 single point on a slab in our DFT code, with a search for lower electronic states, 2 runs (120 to 145 atoms): 259 to 339 s each on 16 vCPUs (AMD EPYC, Intel Xeon).", "optB88-vdW single point on a slab in our DFT code, with a search for lower electronic states, 2 runs (120 to 145 atoms): 44 to 183 s each on 16 vCPUs (AMD EPYC, Intel Xeon).", "RPBE single point on a slab in our DFT code, with a search for lower electronic states, 2 runs (120 to 145 atoms): 55 to 92 s each on 16 vCPUs (Intel Xeon).", "searches for saddles and their ends with a learned potential, and not DFT (145 atoms): 26 s on one shared H100.", "rev-vdW-DF2 force constants of an adsorbate by finite differences in our DFT code, 5 runs (145 atoms): 567 to 1,615 s each on 16 vCPUs (AMD EPYC, Intel Xeon)."]}